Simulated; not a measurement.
{"material": "Ni₃Al on Si(111)", "family": "metallic compounds on silicon and germanium", "design": {"semiconductor": "Si", "face": "(111)", "contact": "Ni3Al"}, "name": "Ni₃Al on Si(111)", "semiconductor": "Si", "semiconductor_face": "(111)", "contact": "Ni3Al", "contact_structure": "Cu₃Au type", "contact_space_group": "Pm-3m", "spin": "collinear, started from parallel moments", "terminating_element": null, "segregated_element": null, "method": "Periodic cells of alternating semiconductor and contact, each with two interfaces and its own orientation of the contact, which takes the strain. The learned potential PET-MAD chose each cell's endings and arrangement. Our DFT code then relaxed all but the semiconductor's middle in r²SCAN (PAW, 480 eV). A barrier joins r²SCAN's Fermi level to the bulk's HSE06 band edges through the electrostatic potential in that middle, with spin–orbit coupling in the valence edge. It and the interface energy are means of the cell's two interfaces. The interface energy is against the bulk semiconductor and the strained contact, whose strain energy is r²SCAN's, at the chemical potentials given, which are in the middle of any range that is left free, and against the pure element for any added atoms. What any stress in that crystal adds to their difference is taken out. The comparison with measurements doesn't test that strain energy. The interface energy with no reservoir has each cell at the potentials that favour it least, of those that the two crystals allow. A relaxation has settled once its forces are under 0.12 eV/Å and the next step promises under 0.03 eV, or once they are under 0.35 eV/Å and two steps have gained under 0.03 eV.", "check_against_measurements": {"summary": "This method failed its comparison with measurements on such contacts. Against published barriers of 12 compound contacts on Si and Ge, half of them sputtered nitrides and most with one reading, it was 0.30 eV off (root mean square). The difference between two contacts was 0.36 eV off, which is worse than the 0.26 eV of predicting none, and had the right sign in only 7 of 18 pairs that differ by 0.2 eV or more. Three of the nitrides, including the worst miss, had an amorphous layer at the interface, which the calculation lacks, but it fails without them too. SiGe and interface energies are unchecked. So these values are this method's, and aren't known to be a real contact's.", "properties": {}}, "notes": ["every interface is clean and at 0 K; the search lets the outer 3 to 4 Å of each crystal mix, which for a reactive metal can take up most or all of the contact, as that may be only 11 Å thick", "the search is short and can miss the lowest arrangement, and the barriers have no image lowering or band bending", "the k-mesh is shifted to leave out the zone's centre, so states at a band's very edge aren't sampled; a negative barrier means that the Fermi level lies in the band, and its size is rough", "VASP supplied the band edges' small steps from the k-mesh to the true extrema, and the spin–orbit shift"], "caution": "Some of these results are doubtful; see the notes after them.", "electron_barrier_eV": 0.57, "hole_barrier_eV": 0.55, "hse06_band_gap_eV": 1.12, "interface_energy_J_per_m2": -0.16, "interface_energy_with_no_reservoir_J_per_m2": 0.18, "values_are": "means over the cells", "cells_without_a_result": 0, "barrier_standard_error_eV": 0.08, "barrier_standard_error_is": "from the 0.14 eV by which such a contact's cells usually scatter", "chemical_potentials_against_the_elements_eV": {"Si": 0.0, "Ni": -0.28, "Al": -0.85}, "cells": [{"contact_face": "(110)", "contact_strains_percent": [2.8, -5.5], "area_angstrom2": 102.5, "formula": "Al30Ni104Si119", "electron_barrier_eV": 0.51, "hole_barrier_eV": 0.61, "interface_energy_J_per_m2": -0.04, "depth_of_the_deepest_atom_whose_bonding_differs_from_the_bulks_angstrom": 3.9, "k_mesh": [4, 2, 1], "largest_force_eV_per_angstrom": 0.085, "relaxation_settled": true, "thickest_mixed_layer_angstrom": 1.6, "contact_atoms": 134, "contact_atoms_over_3.6_angstrom_from_the_semiconductors": 84, "structure_from_the_learned_potential": {"lattice_angstrom": [[0.0, 6.662, 0.0], [-15.386, 0.0, 0.0], [-1.254, 3.453, 36.475]], "species": ["Ni", "Ni", "Ni", "Ni", "Ni", "Ni", "Ni", "Ni", "Ni", "Ni", "Ni", "Ni", "Al", "Al", "Al", "Al", "Al", "Ni", "Ni", "Ni", "Ni", "Ni", "Ni", "Al", "Ni", "Ni", "Ni", "Ni", "Ni", "Ni", "Ni", "Ni", "Ni", "Ni", "Ni", "Ni", "Si", "Si", "Si", "Si", "Si", "Si", "Si", "Si", "Si", "Si", "Si", "Ni", "Si", "Si", "Si", "Si", "Si", "Si", "Si", "Si", "Si", "Si", "Si", "Si", "Si", "Si", "Si", "Si", "Si", "Si", "Si", "Si", "Si", "Si", "Si", "Si", "Si", "Si", "Si", "Si", "Si", "Si", "Si", "Si", "Si", "Si", "Si", "Si", "Si", "Si", "Si", "Si", "Si", "Si", "Si", "Si", "Si", "Si", "Si", "Si", "Si", "Si", "Si", "Si", "Si", "Si", "Si", "Si", "Si", "Si", "Si", "Si", "Si", "Si", "Si", "Si", "Si", "Si", "Si", "Si", "Si", "Si", "Si", "Si", "Si", "Si", "Si", "Si", "Si", "Si", "Si", "Si", "Si", "Si", "Si", "Si", "Si", "Si", "Si", "Si", "Si", "Si", "Si", "Si", "Si", "Si", "Si", "Si", "Ni", "Si", "Si", "Si", "Si", "Si", "Si", "Si", "Si", "Si", "Si", "Si", "Si", "Ni", "Ni", "Ni", "Ni", "Ni", "Ni", "Ni", "Ni", "Ni", "Ni", "Ni", "Ni", "Ni", "Ni", "Ni", "Ni", "Ni", "Ni", "Al", "Al", "Al", "Al", "Al", "Al", "Ni", "Ni", "Ni", "Ni", "Ni", "Ni", "Ni", "Ni", "Ni", "Ni", "Ni", "Ni", "Al", "Ni", "Al", "Ni", "Al", "Ni", "Al", "Ni", "Al", "Ni", "Al", "Ni", "Ni", "Ni", "Ni", "Ni", "Ni", "Ni", "Ni", "Ni", "Ni", "Ni", "Ni", "Ni", "Al", "Ni", "Al", "Ni", "Al", "Ni", "Al", "Ni", "Al", "Ni", "Al", "Ni", "Ni", "Ni", "Ni", "Ni", "Ni", "Ni", "Ni", "Ni", "Ni", "Ni", "Ni", "Ni", "Al", "Ni", "Al", "Ni", "Al", "Ni", "Al", "Ni", "Al", "Ni", "Al", "Ni"], "cartesian_positions_angstrom": [[-15.335, 1.672, -14.362], [-7.675, 1.673, -14.359], [-15.335, 4.951, -14.36], [-7.675, 4.949, -14.357], [-5.084, 4.984, -14.368], [-2.539, 4.986, -14.369], [-5.084, 1.634, -14.371], [-2.538, 1.632, -14.371], [-10.219, 1.665, -14.335], [-12.79, 1.666, -14.337], [-10.218, 4.962, -14.332], [-12.792, 4.96, -14.334], [-11.505, -0.015, -13.205], [-1.218, -0.021, -13.185], [-6.405, -0.02, -13.188], [-6.353, 3.307, -13.172], [-1.272, 3.308, -13.175], [-3.81, 3.304, -13.146], [-8.882, -0.013, -13.074], [-14.123, -0.014, -13.083], [-3.812, -0.02, -13.055], [-14.028, 3.31, -13.037], [-8.983, 3.31, -13.036], [-11.503, 3.314, -12.965], [-10.227, 5.127, -11.683], [-12.784, 5.116, -11.688], [-10.233, 1.511, -11.673], [-12.776, 1.522, -11.679], [-5.129, 1.561, -11.662], [-2.498, 1.557, -11.657], [-5.119, 5.054, -11.664], [-2.505, 5.058, -11.659], [0.004, 4.838, -11.636], [-7.63, 4.843, -11.638], [0.007, 1.791, -11.61], [-7.634, 1.787, -11.609], [-3.813, 3.306, -10.944], [-13.814, 3.318, -10.707], [-9.196, 3.319, -10.712], [-8.845, -0.017, -10.734], [-14.164, -0.015, -10.763], [-3.814, -0.016, -10.569], [-1.172, -0.03, -10.536], [-6.447, -0.029, -10.545], [-6.261, 3.318, -10.49], [-1.369, 3.316, -10.489], [-11.511, -0.016, -10.474], [-11.501, 3.368, -10.348], [-13.443, 3.306, -8.338], [-9.623, 3.303, -8.346], [-15.408, 6.622, -8.335], [-7.673, 6.622, -8.349], [-3.84, 0.003, -8.221], [-5.827, 3.322, -8.19], [-1.85, 3.318, -8.194], [-11.532, -0.007, -8.165], [-11.532, 4.407, -7.502], [-3.838, 4.423, -7.486], [-9.59, 1.118, -7.474], [-13.48, 1.116, -7.481], [-15.331, 4.442, -7.449], [-7.74, 4.445, -7.453], [-1.905, 1.097, -7.439], [-5.782, 1.096, -7.448], [-5.77, 1.11, -5.104], [-7.693, 4.442, -5.104], [-1.923, 1.11, -5.104], [-3.846, 4.442, -5.104], [-13.462, 1.11, -5.104], [0.0, 4.442, -5.104], [-9.616, 1.11, -5.104], [-11.539, 4.442, -5.104], [-3.846, 2.221, -4.318], [-5.77, 5.552, -4.318], [0.0, 2.221, -4.318], [-1.923, 5.552, -4.318], [-11.539, 2.221, -4.318], [-13.462, 5.552, -4.318], [-7.693, 2.221, -4.318], [-9.616, 5.552, -4.318], [-3.846, 2.221, -1.963], [-5.77, 5.552, -1.963], [0.0, 2.221, -1.963], [-1.923, 5.552, -1.963], [-11.539, 2.221, -1.963], [-13.462, 5.552, -1.963], [-7.693, 2.221, -1.963], [-9.616, 5.552, -1.963], [-1.923, 3.331, -1.178], [-3.846, 0.0, -1.178], [-13.462, 3.331, -1.178], [0.0, 6.662, -1.178], [-9.616, 3.331, -1.178], [-11.539, 6.662, -1.178], [-5.77, 3.331, -1.178], [-7.693, 6.662, -1.178], [-1.923, 3.331, 1.178], [-3.846, 6.662, 1.178], [-13.462, 3.331, 1.178], [0.0, 6.662, 1.178], [-9.616, 3.331, 1.178], [-11.539, 6.662, 1.178], [-5.77, 3.331, 1.178], [-7.693, 6.662, 1.178], [0.0, 4.442, 1.963], [-1.923, 1.11, 1.963], [-11.539, 4.442, 1.963], [-13.462, 1.11, 1.963], [-7.693, 4.442, 1.963], [-9.616, 1.11, 1.963], [-3.846, 4.442, 1.963], [-5.77, 1.11, 1.963], [0.0, 4.442, 4.318], [-1.923, 1.11, 4.318], [-11.539, 4.442, 4.318], [-13.462, 1.11, 4.318], [-7.693, 4.442, 4.318], [-9.616, 1.11, 4.318], [-3.846, 4.442, 4.318], [-5.77, 1.11, 4.318], [-13.462, 5.552, 5.104], [0.0, 2.221, 5.104], [-9.616, 5.552, 5.104], [-11.539, 2.221, 5.104], [-5.77, 5.552, 5.104], [-7.693, 2.221, 5.104], [-1.923, 5.552, 5.104], [-3.846, 2.221, 5.104], [-1.886, 5.541, 7.426], [-3.868, 2.177, 7.449], [-11.565, 2.235, 7.425], [-5.886, 5.573, 7.442], [-9.718, 5.594, 7.506], [-13.489, 5.566, 7.429], [-0.007, 2.241, 7.498], [-7.754, 2.297, 7.508], [-7.786, 0.058, 8.238], [-13.428, 3.37, 8.237], [-5.759, 3.304, 8.311], [0.006, 6.672, 8.242], [-1.984, 3.337, 8.22], [-3.675, 6.674, 8.404], [-9.714, 3.38, 8.303], [-11.667, 0.067, 8.314], [-5.138, 5.284, 9.482], [-12.877, 3.42, 10.543], [-2.35, 3.416, 10.549], [-7.67, 0.093, 10.59], [-2.559, 0.165, 10.576], [-12.609, 0.106, 10.56], [-7.641, 3.418, 10.702], [0.061, 0.095, 10.602], [-5.136, 3.352, 10.724], [-10.13, 3.411, 10.647], [-10.207, 0.099, 10.95], [0.089, 3.44, 11.029], [-5.038, 0.203, 10.981], [-6.395, 5.112, 11.752], [-1.242, 5.19, 11.709], [-1.202, 1.689, 11.747], [-13.996, 1.65, 11.7], [-3.718, 1.886, 11.74], [-13.988, 5.209, 11.699], [-11.495, 4.97, 11.695], [-8.903, 5.082, 11.771], [-11.502, 1.878, 11.724], [-8.914, 1.77, 11.795], [-6.431, 1.752, 11.806], [-3.739, 4.996, 11.673], [-5.094, 3.442, 13.128], [0.073, 0.091, 13.131], [-10.179, 3.437, 13.142], [-10.227, 0.094, 13.196], [0.075, 3.448, 13.223], [-5.041, 0.105, 13.195], [-7.641, 0.082, 13.274], [-12.782, 3.437, 13.253], [-2.521, 0.09, 13.253], [-2.472, 3.458, 13.252], [-12.732, 0.097, 13.259], [-7.638, 3.451, 13.315], [-8.932, 1.755, 14.458], [-3.798, 5.082, 14.445], [-1.205, 1.76, 14.44], [-11.469, 1.784, 14.448], [-3.786, 1.793, 14.441], [-11.469, 5.08, 14.456], [-1.2, 5.112, 14.457], [-14.045, 5.11, 14.459], [-14.05, 1.758, 14.447], [-6.329, 5.11, 14.46], [-6.34, 1.759, 14.46], [-8.941, 5.109, 14.472], [-10.193, 3.428, 15.742], [-12.766, 3.431, 15.746], [-5.072, 3.43, 15.734], [-7.634, 3.434, 15.753], [0.066, 3.43, 15.768], [-2.489, 3.436, 15.738], [-10.209, 0.106, 15.765], [-12.751, 0.106, 15.746], [-5.055, 0.109, 15.756], [-7.633, 0.102, 15.753], [0.066, 0.109, 15.736], [-2.505, 0.106, 15.733], [-8.917, 5.098, 17.019], [-11.481, 5.092, 17.017], [-3.781, 5.093, 17.003], [-6.348, 5.099, 17.01], [-14.038, 5.107, 17.016], [-1.217, 5.108, 17.01], [-8.915, 1.768, 17.019], [-11.482, 1.775, 17.02], [-3.779, 1.777, 17.005], [-6.35, 1.769, 17.013], [-14.037, 1.76, 17.018], [-1.218, 1.762, 17.01], [-7.636, 3.434, 18.288], [-10.199, 3.434, 18.296], [-2.492, 3.435, 18.279], [-5.065, 3.434, 18.277], [-12.764, 3.435, 18.293], [0.068, 3.434, 18.292], [-7.631, 0.101, 18.289], [-10.2, 0.103, 18.292], [-2.505, 0.102, 18.281], [-5.063, 0.103, 18.28], [-12.755, 0.101, 18.302], [0.066, 0.103, 18.288], [-6.351, 5.091, 19.553], [-8.916, 5.1, 19.563], [-1.216, 5.101, 19.558], [-3.778, 5.089, 19.55], [-11.48, 5.1, 19.574], [-14.038, 5.104, 19.572], [-6.351, 1.775, 19.554], [-8.916, 1.767, 19.562], [-1.216, 1.766, 19.557], [-3.778, 1.778, 19.55], [-11.481, 1.768, 19.573], [-14.037, 1.765, 19.571], [-5.066, 3.432, 20.825], [-7.643, 3.432, 20.825], [0.069, 3.433, 20.842], [-2.487, 3.433, 20.822], [-10.2, 3.433, 20.849], [-12.759, 3.434, 20.834], [-5.064, 0.102, 20.794], [-7.624, 0.103, 20.82], [0.069, 0.104, 20.83], [-2.506, 0.103, 20.817], [-10.203, 0.104, 20.831], [-12.758, 0.105, 20.868]]}, "structure_relaxed_in_r2scan": {"lattice_angstrom": [[0.0, 6.662, 0.0], [-15.386, 0.0, 0.0], [-1.259, 3.45, 36.492]], "species": ["Ni", "Ni", "Ni", "Ni", "Ni", "Ni", "Ni", "Ni", "Ni", "Ni", "Ni", "Ni", "Al", "Al", "Al", "Al", "Al", "Ni", "Ni", "Ni", "Ni", "Ni", "Ni", "Al", "Ni", "Ni", "Ni", "Ni", "Ni", "Ni", "Ni", "Ni", "Ni", "Ni", "Ni", "Ni", "Si", "Si", "Si", "Si", "Si", "Si", "Si", "Si", "Si", "Si", "Si", "Ni", "Si", "Si", "Si", "Si", "Si", "Si", "Si", "Si", "Si", "Si", "Si", "Si", "Si", "Si", "Si", "Si", "Si", "Si", "Si", "Si", "Si", "Si", "Si", "Si", "Si", "Si", "Si", "Si", "Si", "Si", "Si", "Si", "Si", "Si", "Si", "Si", "Si", "Si", "Si", "Si", "Si", "Si", "Si", "Si", "Si", "Si", "Si", "Si", "Si", "Si", "Si", "Si", "Si", "Si", "Si", "Si", "Si", "Si", "Si", "Si", "Si", "Si", "Si", "Si", "Si", "Si", "Si", "Si", "Si", "Si", "Si", "Si", "Si", "Si", "Si", "Si", "Si", "Si", "Si", "Si", "Si", "Si", "Si", "Si", "Si", "Si", "Si", "Si", "Si", "Si", "Si", "Si", "Si", "Si", "Si", "Si", "Ni", "Si", "Si", "Si", "Si", "Si", "Si", "Si", "Si", "Si", "Si", "Si", "Si", "Ni", "Ni", "Ni", "Ni", "Ni", "Ni", "Ni", "Ni", "Ni", "Ni", "Ni", "Ni", "Ni", "Ni", "Ni", "Ni", "Ni", "Ni", "Al", "Al", "Al", "Al", "Al", "Al", "Ni", "Ni", "Ni", "Ni", "Ni", "Ni", "Ni", "Ni", "Ni", "Ni", "Ni", "Ni", "Al", "Ni", "Al", "Ni", "Al", "Ni", "Al", "Ni", "Al", "Ni", "Al", "Ni", "Ni", "Ni", "Ni", "Ni", "Ni", "Ni", "Ni", "Ni", "Ni", "Ni", "Ni", "Ni", "Al", "Ni", "Al", "Ni", "Al", "Ni", "Al", "Ni", "Al", "Ni", "Al", "Ni", "Ni", "Ni", "Ni", "Ni", "Ni", "Ni", "Ni", "Ni", "Ni", "Ni", "Ni", "Ni", "Al", "Ni", "Al", "Ni", "Al", "Ni", "Al", "Ni", "Al", "Ni", "Al", "Ni"], "cartesian_positions_angstrom": [[-15.322, 1.68, -14.372], [-7.677, 1.681, -14.368], [-15.325, 4.947, -14.373], [-7.675, 4.945, -14.368], [-5.075, 4.994, -14.366], [-2.536, 4.998, -14.365], [-5.075, 1.631, -14.371], [-2.536, 1.627, -14.371], [-10.216, 1.664, -14.343], [-12.781, 1.67, -14.349], [-10.214, 4.964, -14.341], [-12.782, 4.958, -14.348], [-11.501, -0.016, -13.226], [-1.199, -0.019, -13.197], [-6.41, -0.019, -13.202], [-6.345, 3.309, -13.194], [-1.269, 3.309, -13.196], [-3.803, 3.309, -13.179], [-8.893, -0.015, -13.11], [-14.096, -0.016, -13.139], [-3.808, -0.016, -13.058], [-14.024, 3.313, -13.06], [-8.979, 3.312, -13.058], [-11.492, 3.315, -12.969], [-10.233, 5.13, -11.684], [-12.765, 5.101, -11.701], [-10.236, 1.505, -11.685], [-12.763, 1.535, -11.701], [-5.126, 1.533, -11.662], [-2.487, 1.517, -11.651], [-5.115, 5.077, -11.665], [-2.496, 5.093, -11.651], [0.021, 4.808, -11.654], [-7.638, 4.817, -11.66], [0.024, 1.811, -11.641], [-7.642, 1.801, -11.644], [-3.806, 3.301, -11.0], [-13.786, 3.312, -10.725], [-9.217, 3.312, -10.746], [-8.84, -0.018, -10.802], [-14.15, -0.017, -10.876], [-3.817, -0.019, -10.55], [-1.117, -0.039, -10.513], [-6.475, -0.039, -10.538], [-6.246, 3.306, -10.504], [-1.383, 3.305, -10.5], [-11.522, -0.01, -10.47], [-11.488, 3.378, -10.233], [-13.445, 3.302, -8.345], [-9.642, 3.297, -8.36], [-15.483, 6.632, -8.302], [-7.633, 6.626, -8.343], [-3.85, 0.01, -8.208], [-5.835, 3.326, -8.201], [-1.856, 3.326, -8.204], [-11.54, -0.004, -8.166], [-11.54, 4.414, -7.501], [-3.845, 4.427, -7.486], [-9.583, 1.104, -7.484], [-13.506, 1.098, -7.493], [-15.34, 4.443, -7.443], [-7.747, 4.442, -7.455], [-1.936, 1.117, -7.412], [-5.78, 1.107, -7.428], [-5.77, 1.11, -5.104], [-7.693, 4.442, -5.104], [-1.923, 1.11, -5.104], [-3.846, 4.442, -5.104], [-13.462, 1.11, -5.104], [0.0, 4.442, -5.104], [-9.616, 1.11, -5.104], [-11.539, 4.442, -5.104], [-3.846, 2.221, -4.318], [-5.77, 5.552, -4.318], [0.0, 2.221, -4.318], [-1.923, 5.552, -4.318], [-11.539, 2.221, -4.318], [-13.462, 5.552, -4.318], [-7.693, 2.221, -4.318], [-9.616, 5.552, -4.318], [-3.846, 2.221, -1.963], [-5.77, 5.552, -1.963], [0.0, 2.221, -1.963], [-1.923, 5.552, -1.963], [-11.539, 2.221, -1.963], [-13.462, 5.552, -1.963], [-7.693, 2.221, -1.963], [-9.616, 5.552, -1.963], [-1.923, 3.331, -1.178], [-3.846, 0.0, -1.178], [-13.462, 3.331, -1.178], [0.0, 6.662, -1.178], [-9.616, 3.331, -1.178], [-11.539, 6.662, -1.178], [-5.77, 3.331, -1.178], [-7.693, 6.662, -1.178], [-1.923, 3.331, 1.178], [-3.846, 6.662, 1.178], [-13.462, 3.331, 1.178], [0.0, 6.662, 1.178], [-9.616, 3.331, 1.178], [-11.539, 6.662, 1.178], [-5.77, 3.331, 1.178], [-7.693, 6.662, 1.178], [0.0, 4.442, 1.963], [-1.923, 1.11, 1.963], [-11.539, 4.442, 1.963], [-13.462, 1.11, 1.963], [-7.693, 4.442, 1.963], [-9.616, 1.11, 1.963], [-3.846, 4.442, 1.963], [-5.77, 1.11, 1.963], [0.0, 4.442, 4.318], [-1.923, 1.11, 4.318], [-11.539, 4.442, 4.318], [-13.462, 1.11, 4.318], [-7.693, 4.442, 4.318], [-9.616, 1.11, 4.318], [-3.846, 4.442, 4.318], [-5.77, 1.11, 4.318], [-13.462, 5.552, 5.104], [0.0, 2.221, 5.104], [-9.616, 5.552, 5.104], [-11.539, 2.221, 5.104], [-5.77, 5.552, 5.104], [-7.693, 2.221, 5.104], [-1.923, 5.552, 5.104], [-3.846, 2.221, 5.104], [-1.89, 5.532, 7.423], [-3.86, 2.182, 7.432], [-11.569, 2.23, 7.411], [-5.897, 5.555, 7.454], [-9.729, 5.601, 7.518], [-13.503, 5.555, 7.41], [-0.008, 2.242, 7.504], [-7.749, 2.293, 7.516], [-7.784, 0.051, 8.264], [-13.42, 3.363, 8.236], [-5.739, 3.299, 8.295], [0.003, 6.664, 8.229], [-1.988, 3.334, 8.236], [-3.639, 6.691, 8.414], [-9.721, 3.373, 8.297], [-11.706, 0.056, 8.289], [-5.087, 5.272, 9.485], [-12.898, 3.422, 10.541], [-2.352, 3.42, 10.564], [-7.678, 0.097, 10.619], [-2.578, 0.161, 10.579], [-12.569, 0.105, 10.534], [-7.634, 3.421, 10.742], [0.04, 0.092, 10.578], [-5.144, 3.349, 10.704], [-10.102, 3.414, 10.635], [-10.214, 0.099, 11.05], [0.097, 3.44, 11.079], [-5.035, 0.187, 11.01], [-6.374, 5.113, 11.764], [-1.241, 5.198, 11.709], [-1.199, 1.68, 11.742], [-13.993, 1.611, 11.686], [-3.731, 1.893, 11.75], [-13.985, 5.245, 11.688], [-11.49, 4.932, 11.701], [-8.909, 5.076, 11.801], [-11.497, 1.915, 11.725], [-8.914, 1.778, 11.814], [-6.409, 1.756, 11.825], [-3.747, 4.981, 11.706], [-5.088, 3.439, 13.142], [0.07, 0.085, 13.127], [-10.178, 3.43, 13.155], [-10.21, 0.095, 13.256], [0.069, 3.444, 13.254], [-5.048, 0.096, 13.221], [-7.632, 0.084, 13.292], [-12.792, 3.435, 13.26], [-2.529, 0.091, 13.26], [-2.47, 3.449, 13.264], [-12.72, 0.095, 13.26], [-7.63, 3.446, 13.342], [-8.934, 1.754, 14.47], [-3.802, 5.073, 14.44], [-1.2, 1.749, 14.432], [-11.466, 1.79, 14.448], [-3.794, 1.794, 14.439], [-11.464, 5.069, 14.453], [-1.198, 5.117, 14.45], [-14.049, 5.116, 14.452], [-14.054, 1.744, 14.434], [-6.32, 5.11, 14.462], [-6.33, 1.754, 14.467], [-8.943, 5.105, 14.478], [-10.192, 3.426, 15.752], [-12.773, 3.428, 15.746], [-5.071, 3.427, 15.741], [-7.63, 3.432, 15.766], [0.068, 3.428, 15.777], [-2.484, 3.431, 15.74], [-10.21, 0.105, 15.788], [-12.746, 0.102, 15.742], [-5.052, 0.107, 15.77], [-7.631, 0.099, 15.763], [0.066, 0.106, 15.739], [-2.511, 0.103, 15.734], [-8.91, 5.094, 17.025], [-11.488, 5.084, 17.019], [-3.774, 5.086, 17.006], [-6.351, 5.095, 17.018], [-14.031, 5.111, 17.014], [-1.223, 5.11, 17.008], [-8.906, 1.769, 17.025], [-11.488, 1.778, 17.024], [-3.772, 1.78, 17.012], [-6.354, 1.769, 17.024], [-14.03, 1.752, 17.016], [-1.225, 1.755, 17.007], [-7.635, 3.433, 18.299], [-10.198, 3.432, 18.303], [-2.486, 3.434, 18.283], [-5.064, 3.432, 18.281], [-12.767, 3.434, 18.294], [0.066, 3.432, 18.29], [-7.628, 0.099, 18.294], [-10.198, 0.1, 18.295], [-2.509, 0.1, 18.284], [-5.061, 0.101, 18.287], [-12.75, 0.099, 18.304], [0.064, 0.101, 18.289], [-6.354, 5.088, 19.562], [-8.91, 5.102, 19.568], [-1.222, 5.103, 19.559], [-3.773, 5.084, 19.558], [-11.485, 5.098, 19.579], [-14.032, 5.104, 19.573], [-6.354, 1.775, 19.564], [-8.91, 1.762, 19.566], [-1.222, 1.761, 19.557], [-3.772, 1.78, 19.559], [-11.486, 1.766, 19.578], [-14.031, 1.76, 19.571], [-5.065, 3.43, 20.827], [-7.646, 3.432, 20.835], [0.07, 3.431, 20.828], [-2.482, 3.432, 20.831], [-10.199, 3.431, 20.844], [-12.761, 3.432, 20.83], [-5.061, 0.102, 20.794], [-7.621, 0.101, 20.826], [0.067, 0.102, 20.827], [-2.51, 0.102, 20.822], [-10.202, 0.102, 20.83], [-12.756, 0.103, 20.878]]}}, {"contact_face": "(210)", "contact_strains_percent": [-2.4, -5.5], "area_angstrom2": 51.3, "formula": "Al13Ni48Si62", "electron_barrier_eV": 0.69, "hole_barrier_eV": 0.43, "interface_energy_J_per_m2": -0.19, "k_mesh": [4, 4, 1], "largest_force_eV_per_angstrom": 0.076, "relaxation_settled": true, "thickest_mixed_layer_angstrom": 2.4, "contact_atoms": 61, "contact_atoms_over_3.6_angstrom_from_the_semiconductors": 24, "structure_from_the_learned_potential": {"lattice_angstrom": [[0.0, 6.662, 0.0], [-7.693, 0.0, 0.0], [2.375, 2.512, 35.763]], "species": ["Ni", "Ni", "Ni", "Ni", "Al", "Ni", "Ni", "Al", "Ni", "Ni", "Ni", "Ni", "Si", "Al", "Ni", "Ni", "Si", "Ni", "Ni", "Ni", "Si", "Si", "Si", "Si", "Ni", "Ni", "Si", "Si", "Si", "Si", "Si", "Si", "Si", "Si", "Si", "Si", "Si", "Si", "Si", "Si", "Si", "Si", "Si", "Si", "Si", "Si", "Si", "Si", "Si", "Si", "Si", "Si", "Si", "Si", "Si", "Si", "Si", "Si", "Si", "Si", "Si", "Si", "Si", "Si", "Si", "Si", "Si", "Si", "Si", "Si", "Si", "Si", "Si", "Si", "Si", "Si", "Si", "Si", "Si", "Ni", "Ni", "Ni", "Ni", "Si", "Ni", "Ni", "Ni", "Si", "Si", "Al", "Al", "Ni", "Ni", "Ni", "Ni", "Ni", "Al", "Ni", "Al", "Ni", "Ni", "Ni", "Ni", "Ni", "Ni", "Al", "Al", "Ni", "Ni", "Ni", "Ni", "Ni", "Ni", "Al", "Al", "Ni", "Ni", "Ni", "Ni", "Ni", "Ni", "Al", "Al"], "cartesian_positions_angstrom": [[-0.324, 3.465, -14.836], [-4.165, 1.773, -14.771], [-0.348, 0.143, -14.814], [-4.146, 5.163, -14.767], [-2.709, 3.444, -14.007], [-6.457, 5.136, -13.997], [-6.47, 1.806, -13.953], [-2.579, 0.167, -13.856], [-1.139, 4.968, -13.081], [-4.88, 0.142, -13.108], [-1.13, 1.95, -13.109], [-4.943, 3.471, -13.027], [-7.208, 3.525, -12.613], [-7.357, 0.111, -12.559], [-3.402, 5.092, -12.246], [-3.254, 1.945, -11.781], [-5.516, 1.705, -11.689], [-5.75, 5.318, -11.405], [-1.731, -0.022, -11.344], [-1.976, 3.978, -10.588], [-0.994, 2.028, -10.805], [-3.947, -0.029, -10.665], [-4.326, 3.684, -10.674], [-0.125, 5.287, -10.393], [-6.66, 3.235, -10.402], [-6.959, 0.691, -10.228], [-1.887, 3.368, -8.374], [-5.721, 3.302, -8.286], [-3.849, 6.651, -8.284], [-0.019, 6.636, -8.181], [-7.656, 4.398, -7.446], [-5.756, 1.087, -7.478], [-3.807, 4.434, -7.474], [-1.944, 1.137, -7.49], [-5.77, 1.11, -5.104], [0.0, 4.442, -5.104], [-1.923, 1.11, -5.104], [-3.846, 4.442, -5.104], [-3.846, 2.221, -4.318], [-5.77, 5.552, -4.318], [0.0, 2.221, -4.318], [-1.923, 5.552, -4.318], [-3.846, 2.221, -1.963], [-5.77, 5.552, -1.963], [0.0, 2.221, -1.963], [-1.923, 5.552, -1.963], [-1.923, 3.331, -1.178], [-3.846, 6.662, -1.178], [-5.77, 3.331, -1.178], [0.0, 6.662, -1.178], [-1.923, 3.331, 1.178], [-3.846, 6.662, 1.178], [-5.77, 3.331, 1.178], [0.0, 6.662, 1.178], [0.0, 4.442, 1.963], [-1.923, 1.11, 1.963], [-3.846, 4.442, 1.963], [-5.77, 1.11, 1.963], [0.0, 4.442, 4.318], [-1.923, 1.11, 4.318], [-3.846, 4.442, 4.318], [-5.77, 1.11, 4.318], [-5.77, 5.552, 5.104], [0.0, 2.221, 5.104], [-1.923, 5.552, 5.104], [-3.846, 2.221, 5.104], [-5.782, 5.536, 7.429], [-1.967, 5.578, 7.436], [-3.829, 2.213, 7.466], [-7.69, 2.241, 7.538], [-0.013, 6.638, 8.208], [-3.903, 6.648, 8.274], [-5.712, 3.334, 8.271], [-1.946, 3.39, 8.286], [-4.962, 3.59, 10.492], [-2.474, 3.943, 10.528], [-0.118, 6.4, 10.533], [-4.053, 5.985, 10.548], [-7.67, 3.956, 11.361], [-0.719, 1.789, 11.586], [-2.063, 6.173, 11.594], [-5.979, 5.299, 11.72], [-3.509, 2.385, 11.861], [-6.225, 0.855, 11.959], [-5.84, 2.912, 12.484], [-1.775, 4.012, 12.672], [-4.274, 0.034, 12.758], [-2.278, 1.036, 13.248], [-4.1, 4.328, 13.284], [-0.282, 5.873, 13.46], [-0.15, 2.676, 13.793], [-6.334, 0.858, 14.243], [-2.584, 5.742, 14.298], [-6.221, 4.466, 14.339], [-2.659, 2.814, 14.451], [-1.003, 0.93, 15.157], [-4.902, 2.593, 15.189], [-0.936, 4.344, 15.263], [-4.772, 6.044, 15.298], [-7.123, 6.007, 16.012], [-3.272, 1.0, 16.005], [-7.126, 2.623, 16.04], [-3.329, 4.314, 16.133], [-5.62, 4.317, 16.85], [-5.597, 0.989, 16.86], [-1.745, 2.642, 16.863], [-1.772, 5.986, 16.866], [-4.076, 2.638, 17.677], [-4.069, 5.996, 17.703], [-0.228, 4.322, 17.682], [-0.226, 0.978, 17.684], [-2.538, 4.307, 18.519], [-2.537, 0.994, 18.516], [-6.395, 2.65, 18.501], [-6.396, 5.983, 18.499], [-1.001, 2.649, 19.34], [-1.014, 5.983, 19.329], [-4.863, 4.313, 19.313], [-4.862, 0.988, 19.324], [-7.184, 4.311, 20.153], [-7.174, 0.989, 20.164], [-3.328, 2.654, 20.138], [-3.3, 5.979, 20.15]]}, "structure_relaxed_in_r2scan": {"lattice_angstrom": [[0.0, 6.662, 0.0], [-7.693, 0.0, 0.0], [2.373, 2.52, 35.795]], "species": ["Ni", "Ni", "Ni", "Ni", "Al", "Ni", "Ni", "Al", "Ni", "Ni", "Ni", "Ni", "Si", "Al", "Ni", "Ni", "Si", "Ni", "Ni", "Ni", "Si", "Si", "Si", "Si", "Ni", "Ni", "Si", "Si", "Si", "Si", "Si", "Si", "Si", "Si", "Si", "Si", "Si", "Si", "Si", "Si", "Si", "Si", "Si", "Si", "Si", "Si", "Si", "Si", "Si", "Si", "Si", "Si", "Si", "Si", "Si", "Si", "Si", "Si", "Si", "Si", "Si", "Si", "Si", "Si", "Si", "Si", "Si", "Si", "Si", "Si", "Si", "Si", "Si", "Si", "Si", "Si", "Si", "Si", "Si", "Ni", "Ni", "Ni", "Ni", "Si", "Ni", "Ni", "Ni", "Si", "Si", "Al", "Al", "Ni", "Ni", "Ni", "Ni", "Ni", "Al", "Ni", "Al", "Ni", "Ni", "Ni", "Ni", "Ni", "Ni", "Al", "Al", "Ni", "Ni", "Ni", "Ni", "Ni", "Ni", "Al", "Al", "Ni", "Ni", "Ni", "Ni", "Ni", "Ni", "Al", "Al"], "cartesian_positions_angstrom": [[-0.312, 3.461, -14.853], [-4.16, 1.772, -14.769], [-0.327, 0.132, -14.843], [-4.149, 5.15, -14.772], [-2.701, 3.451, -14.013], [-6.442, 5.116, -14.005], [-6.462, 1.798, -13.99], [-2.564, 0.142, -13.87], [-1.108, 4.951, -13.03], [-4.877, 0.136, -13.134], [-1.118, 1.941, -13.131], [-4.939, 3.456, -13.006], [-7.187, 3.486, -12.624], [-7.343, 0.117, -12.595], [-3.402, 5.092, -12.246], [-3.246, 1.938, -11.794], [-5.493, 1.664, -11.668], [-5.727, 5.352, -11.394], [-1.734, 0.002, -11.373], [-2.024, 3.982, -10.537], [-0.985, 2.07, -10.856], [-3.905, -0.03, -10.64], [-4.327, 3.674, -10.68], [-0.148, 5.25, -10.522], [-6.618, 3.221, -10.406], [-7.001, 0.671, -10.261], [-1.912, 3.367, -8.341], [-5.735, 3.298, -8.282], [-3.86, 6.643, -8.268], [-0.031, 6.645, -8.208], [-7.677, 4.401, -7.452], [-5.764, 1.087, -7.472], [-3.831, 4.427, -7.457], [-1.952, 1.129, -7.488], [-5.77, 1.11, -5.104], [0.0, 4.442, -5.104], [-1.923, 1.11, -5.104], [-3.846, 4.442, -5.104], [-3.846, 2.221, -4.318], [-5.77, 5.552, -4.318], [0.0, 2.221, -4.318], [-1.923, 5.552, -4.318], [-3.846, 2.221, -1.963], [-5.77, 5.552, -1.963], [0.0, 2.221, -1.963], [-1.923, 5.552, -1.963], [-1.923, 3.331, -1.178], [-3.846, 6.662, -1.178], [-5.77, 3.331, -1.178], [0.0, 6.662, -1.178], [-1.923, 3.331, 1.178], [-3.846, 6.662, 1.178], [-5.77, 3.331, 1.178], [0.0, 6.662, 1.178], [0.0, 4.442, 1.963], [-1.923, 1.11, 1.963], [-3.846, 4.442, 1.963], [-5.77, 1.11, 1.963], [0.0, 4.442, 4.318], [-1.923, 1.11, 4.318], [-3.846, 4.442, 4.318], [-5.77, 1.11, 4.318], [-5.77, 5.552, 5.104], [0.0, 2.221, 5.104], [-1.923, 5.552, 5.104], [-3.846, 2.221, 5.104], [-5.783, 5.544, 7.424], [-1.969, 5.587, 7.438], [-3.819, 2.227, 7.46], [-7.683, 2.251, 7.529], [-0.013, 6.651, 8.204], [-3.911, 6.664, 8.263], [-5.706, 3.339, 8.256], [-1.93, 3.4, 8.283], [-4.95, 3.612, 10.476], [-2.46, 3.958, 10.533], [-0.118, 6.45, 10.534], [-4.029, 5.981, 10.526], [-7.682, 3.946, 11.402], [-0.748, 1.781, 11.599], [-2.058, 6.155, 11.597], [-6.018, 5.329, 11.613], [-3.515, 2.341, 11.803], [-6.203, 0.88, 11.983], [-5.802, 2.938, 12.498], [-1.78, 3.96, 12.693], [-4.298, -0.048, 12.775], [-2.315, 1.024, 13.259], [-4.056, 4.28, 13.35], [-0.307, 5.883, 13.434], [-0.123, 2.664, 13.809], [-6.343, 0.825, 14.252], [-2.572, 5.744, 14.31], [-6.22, 4.51, 14.315], [-2.643, 2.782, 14.496], [-0.991, 0.919, 15.17], [-4.923, 2.589, 15.179], [-0.926, 4.354, 15.261], [-4.758, 6.048, 15.314], [-7.137, 6.007, 16.043], [-3.265, 1.002, 16.035], [-7.133, 2.625, 16.065], [-3.341, 4.304, 16.133], [-5.627, 4.319, 16.842], [-5.596, 0.989, 16.862], [-1.741, 2.647, 16.871], [-1.782, 5.978, 16.878], [-4.081, 2.638, 17.686], [-4.073, 5.992, 17.722], [-0.228, 4.316, 17.697], [-0.227, 0.982, 17.706], [-2.531, 4.303, 18.535], [-2.532, 0.994, 18.533], [-6.391, 2.648, 18.509], [-6.394, 5.984, 18.506], [-0.992, 2.647, 19.362], [-0.999, 5.982, 19.341], [-4.862, 4.315, 19.313], [-4.862, 0.983, 19.335], [-7.176, 4.31, 20.174], [-7.167, 0.991, 20.203], [-3.323, 2.652, 20.142], [-3.29, 5.977, 20.155]]}}, {"contact_face": "(110)", "contact_strains_percent": [-3.6, -5.5], "area_angstrom2": 64.1, "formula": "Al20Ni69Si78", "electron_barrier_eV": 0.5, "hole_barrier_eV": 0.62, "interface_energy_J_per_m2": -0.25, "rough_electron_barriers_at_the_semiconductors_upper_and_lower_faces_from_the_field_in_its_middle_eV": [0.55, 0.45], "depth_of_the_deepest_atom_whose_bonding_differs_from_the_bulks_angstrom": 3.9, "k_mesh": [4, 4, 1], "largest_force_eV_per_angstrom": 0.053, "relaxation_settled": true, "thickest_mixed_layer_angstrom": 2.4, "contact_atoms": 89, "contact_atoms_over_3.6_angstrom_from_the_semiconductors": 48, "structure_from_the_learned_potential": {"lattice_angstrom": [[0.0, 6.662, 0.0], [-9.616, -3.331, 0.0], [-2.327, -1.67, 37.834]], "species": ["Ni", "Ni", "Ni", "Ni", "Ni", "Ni", "Ni", "Ni", "Al", "Al", "Al", "Al", "Ni", "Ni", "Ni", "Ni", "Ni", "Ni", "Ni", "Ni", "Ni", "Ni", "Ni", "Ni", "Si", "Si", "Si", "Si", "Si", "Si", "Si", "Si", "Ni", "Si", "Si", "Si", "Si", "Si", "Si", "Si", "Si", "Si", "Si", "Si", "Si", "Si", "Si", "Si", "Si", "Si", "Si", "Si", "Si", "Si", "Si", "Si", "Si", "Si", "Si", "Si", "Si", "Si", "Si", "Si", "Si", "Si", "Si", "Si", "Si", "Si", "Si", "Si", "Si", "Si", "Si", "Si", "Si", "Si", "Si", "Si", "Si", "Si", "Si", "Si", "Si", "Si", "Si", "Si", "Si", "Si", "Si", "Si", "Si", "Si", "Si", "Si", "Si", "Si", "Ni", "Si", "Ni", "Ni", "Ni", "Ni", "Ni", "Si", "Si", "Ni", "Ni", "Ni", "Si", "Ni", "Ni", "Si", "Al", "Al", "Ni", "Al", "Al", "Ni", "Ni", "Ni", "Ni", "Ni", "Ni", "Ni", "Ni", "Ni", "Ni", "Ni", "Ni", "Al", "Al", "Al", "Al", "Ni", "Ni", "Ni", "Ni", "Ni", "Ni", "Ni", "Ni", "Ni", "Ni", "Ni", "Ni", "Al", "Al", "Al", "Al", "Ni", "Ni", "Ni", "Ni", "Ni", "Ni", "Ni", "Ni", "Ni", "Ni", "Ni", "Ni", "Al", "Al", "Al", "Al"], "cartesian_positions_angstrom": [[-6.546, -1.766, -14.63], [-4.157, 4.884, -14.613], [-8.986, -1.766, -14.623], [-1.756, 1.553, -14.603], [-1.746, 4.891, -14.592], [-6.55, 1.553, -14.591], [-8.979, 1.545, -14.597], [-4.169, 1.568, -14.578], [-7.767, 3.255, -13.425], [-7.765, -0.142, -13.362], [-2.968, -0.108, -13.345], [-2.944, 3.232, -13.341], [-5.342, -0.145, -13.303], [-0.569, 3.196, -13.306], [-5.348, 3.269, -13.252], [-0.564, -0.097, -13.27], [-6.582, 1.59, -12.018], [-8.98, 1.588, -11.928], [-8.956, -1.849, -11.832], [-4.143, 1.654, -11.786], [-1.771, 4.977, -11.769], [-6.586, -1.808, -11.772], [-1.763, 1.465, -11.753], [-4.138, 4.843, -11.758], [-5.391, -0.073, -11.036], [-0.532, 3.225, -11.044], [-7.756, 3.12, -10.743], [-5.34, 3.275, -10.661], [-0.527, -0.121, -10.643], [-7.816, -0.115, -10.622], [-2.851, 3.227, -10.568], [-3.039, -0.098, -10.555], [-6.428, 1.485, -9.591], [-1.964, 3.258, -8.31], [-9.604, 3.294, -8.309], [-3.658, -0.082, -8.24], [-5.72, 3.327, -8.25], [-7.714, 0.006, -8.226], [-7.666, -2.244, -7.497], [-5.63, 1.034, -7.479], [-0.038, 4.423, -7.484], [-3.795, 4.391, -7.429], [-1.84, 1.093, -7.422], [-7.693, -2.221, -5.104], [-3.846, 4.442, -5.104], [-5.77, 1.11, -5.104], [0.0, 4.442, -5.104], [-1.923, 1.11, -5.104], [-5.77, -1.11, -4.318], [-1.923, 5.552, -4.318], [-3.846, 2.221, -4.318], [-7.693, 2.221, -4.318], [0.0, 2.221, -4.318], [-5.77, -1.11, -1.963], [-1.923, 5.552, -1.963], [-3.846, 2.221, -1.963], [-7.693, 2.221, -1.963], [0.0, 2.221, -1.963], [-3.846, 0.0, -1.178], [0.0, 6.662, -1.178], [-1.923, 3.331, -1.178], [-5.77, 3.331, -1.178], [-7.693, 0.0, -1.178], [-3.846, 0.0, 1.178], [0.0, 6.662, 1.178], [-1.923, 3.331, 1.178], [-5.77, 3.331, 1.178], [-7.693, 0.0, 1.178], [-1.923, 1.11, 1.963], [-7.693, -2.221, 1.963], [0.0, 4.442, 1.963], [-3.846, 4.442, 1.963], [-5.77, 1.11, 1.963], [-1.923, 1.11, 4.318], [-7.693, -2.221, 4.318], [0.0, 4.442, 4.318], [-3.846, 4.442, 4.318], [-5.77, 1.11, 4.318], [0.0, 2.221, 5.104], [-5.77, -1.11, 5.104], [-7.693, 2.221, 5.104], [-1.923, 5.552, 5.104], [-3.846, 2.221, 5.104], [-7.71, 2.221, 7.455], [-1.934, 5.533, 7.458], [-5.764, -1.121, 7.463], [-0.017, 2.211, 7.467], [-3.838, 2.214, 7.469], [-7.698, -0.001, 8.192], [-5.781, 3.317, 8.236], [-0.021, 6.647, 8.244], [-3.842, -0.012, 8.263], [-1.92, 3.328, 8.296], [-7.779, 0.131, 10.514], [-5.504, 3.543, 10.546], [-0.222, -0.022, 10.579], [-3.622, -0.003, 10.613], [-2.173, 3.186, 10.645], [-3.956, 2.127, 11.607], [-5.876, 0.998, 11.64], [-3.882, 4.557, 11.65], [-1.843, 1.045, 11.665], [-9.107, -1.35, 11.688], [-9.286, 1.346, 11.768], [-6.419, -1.296, 11.789], [-1.855, 5.443, 12.041], [-8.026, 3.322, 12.077], [-5.929, 3.111, 12.699], [-1.597, 3.217, 12.788], [-4.005, 0.017, 12.85], [-7.97, -0.076, 13.204], [-7.748, 1.941, 13.907], [-7.645, -2.094, 13.938], [-2.88, 1.653, 13.958], [-0.362, 1.439, 13.945], [-5.224, -1.7, 14.056], [-2.823, 4.908, 14.076], [-0.452, 4.924, 14.216], [-5.416, 1.449, 14.232], [-4.085, 3.141, 15.3], [-1.69, 0.056, 15.364], [-1.672, 3.086, 15.333], [-8.883, -0.177, 15.358], [-6.556, -0.183, 15.373], [-4.06, -0.047, 15.388], [-6.445, 3.248, 15.47], [-8.921, 3.278, 15.522], [-0.47, 1.584, 16.769], [-5.303, 1.531, 16.732], [-0.491, 4.859, 16.671], [-5.258, -1.758, 16.678], [-2.896, 1.581, 16.813], [-7.695, 1.546, 16.677], [-2.865, 4.86, 16.628], [-7.684, -1.779, 16.777], [-1.678, -0.141, 18.0], [-6.484, -0.113, 18.022], [-1.682, 3.252, 18.021], [-6.485, 3.217, 18.02], [-4.072, -0.138, 18.005], [-8.89, -0.084, 18.028], [-4.094, 3.249, 18.007], [-8.895, 3.192, 18.037], [-2.88, 1.555, 19.317], [-7.678, 1.553, 19.323], [-2.884, 4.885, 19.318], [-7.696, -1.778, 19.325], [-5.273, 1.551, 19.316], [-0.478, 4.889, 19.333], [-5.295, -1.775, 19.322], [-0.481, 1.55, 19.313], [-4.083, -0.118, 20.62], [-8.891, -0.11, 20.623], [-4.086, 3.225, 20.62], [-8.89, 3.217, 20.626], [-6.482, -0.108, 20.626], [-1.679, 3.22, 20.617], [-6.484, 3.215, 20.626], [-1.68, -0.112, 20.62], [-5.28, 1.55, 21.926], [-0.478, 4.878, 21.915], [-5.286, -1.775, 21.93], [-0.476, 1.559, 21.916], [-7.689, 1.546, 21.927], [-2.881, 4.878, 21.925], [-7.682, -1.768, 21.908], [-2.887, 1.558, 21.901]]}, "structure_relaxed_in_r2scan": {"lattice_angstrom": [[0.0, 6.662, 0.0], [-9.616, -3.331, 0.0], [-2.34, -1.67, 37.858]], "species": ["Ni", "Ni", "Ni", "Ni", "Ni", "Ni", "Ni", "Ni", "Al", "Al", "Al", "Al", "Ni", "Ni", "Ni", "Ni", "Ni", "Ni", "Ni", "Ni", "Ni", "Ni", "Ni", "Ni", "Si", "Si", "Si", "Si", "Si", "Si", "Si", "Si", "Ni", "Si", "Si", "Si", "Si", "Si", "Si", "Si", "Si", "Si", "Si", "Si", "Si", "Si", "Si", "Si", "Si", "Si", "Si", "Si", "Si", "Si", "Si", "Si", "Si", "Si", "Si", "Si", "Si", "Si", "Si", "Si", "Si", "Si", "Si", "Si", "Si", "Si", "Si", "Si", "Si", "Si", "Si", "Si", "Si", "Si", "Si", "Si", "Si", "Si", "Si", "Si", "Si", "Si", "Si", "Si", "Si", "Si", "Si", "Si", "Si", "Si", "Si", "Si", "Si", "Si", "Ni", "Si", "Ni", "Ni", "Ni", "Ni", "Ni", "Si", "Si", "Ni", "Ni", "Ni", "Si", "Ni", "Ni", "Si", "Al", "Al", "Ni", "Al", "Al", "Ni", "Ni", "Ni", "Ni", "Ni", "Ni", "Ni", "Ni", "Ni", "Ni", "Ni", "Ni", "Al", "Al", "Al", "Al", "Ni", "Ni", "Ni", "Ni", "Ni", "Ni", "Ni", "Ni", "Ni", "Ni", "Ni", "Ni", "Al", "Al", "Al", "Al", "Ni", "Ni", "Ni", "Ni", "Ni", "Ni", "Ni", "Ni", "Ni", "Ni", "Ni", "Ni", "Al", "Al", "Al", "Al"], "cartesian_positions_angstrom": [[-6.523, -1.762, -14.641], [-4.143, 4.885, -14.624], [-8.975, -1.766, -14.637], [-1.74, 1.551, -14.613], [-1.726, 4.896, -14.598], [-6.532, 1.55, -14.589], [-8.964, 1.549, -14.607], [-4.158, 1.573, -14.569], [-7.745, 3.26, -13.45], [-7.75, -0.145, -13.368], [-2.961, -0.109, -13.355], [-2.92, 3.239, -13.348], [-5.33, -0.15, -13.322], [-0.546, 3.198, -13.363], [-5.325, 3.28, -13.264], [-0.553, -0.094, -13.286], [-6.552, 1.608, -12.044], [-8.959, 1.603, -11.95], [-8.943, -1.877, -11.863], [-4.127, 1.702, -11.781], [-1.751, 5.008, -11.791], [-6.561, -1.817, -11.793], [-1.749, 1.426, -11.757], [-4.131, 4.806, -11.74], [-5.374, -0.063, -11.071], [-0.515, 3.217, -11.148], [-7.74, 3.12, -10.758], [-5.342, 3.272, -10.616], [-0.506, -0.13, -10.62], [-7.814, -0.142, -10.64], [-2.798, 3.237, -10.552], [-3.035, -0.111, -10.557], [-6.45, 1.435, -9.612], [-2.013, 3.271, -8.277], [-9.619, 3.296, -8.297], [-3.674, -0.07, -8.244], [-5.718, 3.32, -8.252], [-7.731, -0.004, -8.243], [-7.666, -2.25, -7.501], [-5.644, 1.04, -7.484], [-0.053, 4.415, -7.49], [-3.821, 4.406, -7.409], [-1.853, 1.092, -7.413], [-7.693, -2.221, -5.104], [-3.846, 4.442, -5.104], [-5.77, 1.11, -5.104], [0.0, 4.442, -5.104], [-1.923, 1.11, -5.104], [-5.77, -1.11, -4.318], [-1.923, 5.552, -4.318], [-3.846, 2.221, -4.318], [-7.693, 2.221, -4.318], [0.0, 2.221, -4.318], [-5.77, -1.11, -1.963], [-1.923, 5.552, -1.963], [-3.846, 2.221, -1.963], [-7.693, 2.221, -1.963], [0.0, 2.221, -1.963], [-3.846, 0.0, -1.178], [0.0, 6.662, -1.178], [-1.923, 3.331, -1.178], [-5.77, 3.331, -1.178], [-7.693, 0.0, -1.178], [-3.846, 0.0, 1.178], [0.0, 6.662, 1.178], [-1.923, 3.331, 1.178], [-5.77, 3.331, 1.178], [-7.693, 0.0, 1.178], [-1.923, 1.11, 1.963], [-7.693, -2.221, 1.963], [0.0, 4.442, 1.963], [-3.846, 4.442, 1.963], [-5.77, 1.11, 1.963], [-1.923, 1.11, 4.318], [-7.693, -2.221, 4.318], [0.0, 4.442, 4.318], [-3.846, 4.442, 4.318], [-5.77, 1.11, 4.318], [0.0, 2.221, 5.104], [-5.77, -1.11, 5.104], [-7.693, 2.221, 5.104], [-1.923, 5.552, 5.104], [-3.846, 2.221, 5.104], [-7.719, 2.206, 7.452], [-1.937, 5.53, 7.459], [-5.766, -1.131, 7.465], [-0.017, 2.203, 7.467], [-3.841, 2.216, 7.47], [-7.695, -0.02, 8.192], [-5.794, 3.296, 8.233], [-0.026, 6.635, 8.238], [-3.845, -0.01, 8.253], [-1.92, 3.323, 8.299], [-7.81, 0.107, 10.506], [-5.514, 3.503, 10.532], [-0.21, -0.003, 10.568], [-3.608, 0.038, 10.594], [-2.227, 3.216, 10.633], [-3.978, 2.135, 11.576], [-5.902, 1.004, 11.64], [-3.897, 4.594, 11.592], [-1.831, 1.058, 11.658], [-9.091, -1.362, 11.705], [-9.3, 1.343, 11.765], [-6.394, -1.296, 11.792], [-1.854, 5.44, 12.003], [-8.049, 3.317, 12.09], [-5.944, 3.11, 12.709], [-1.616, 3.217, 12.784], [-4.005, 0.027, 12.833], [-7.932, -0.072, 13.202], [-7.75, 1.944, 13.888], [-7.636, -2.089, 13.932], [-2.876, 1.629, 13.972], [-0.351, 1.462, 13.948], [-5.222, -1.69, 14.062], [-2.811, 4.926, 14.053], [-0.443, 4.908, 14.216], [-5.433, 1.443, 14.238], [-4.081, 3.145, 15.269], [-1.681, 0.062, 15.352], [-1.662, 3.087, 15.325], [-8.868, -0.181, 15.378], [-6.553, -0.193, 15.405], [-4.057, -0.05, 15.378], [-6.449, 3.258, 15.475], [-8.912, 3.28, 15.522], [-0.47, 1.579, 16.766], [-5.292, 1.538, 16.729], [-0.481, 4.863, 16.676], [-5.256, -1.763, 16.694], [-2.892, 1.579, 16.81], [-7.688, 1.556, 16.679], [-2.856, 4.864, 16.61], [-7.682, -1.791, 16.799], [-1.671, -0.144, 18.003], [-6.476, -0.109, 18.034], [-1.68, 3.252, 18.018], [-6.477, 3.212, 18.037], [-4.067, -0.138, 18.006], [-8.887, -0.084, 18.034], [-4.091, 3.252, 18.001], [-8.893, 3.19, 18.055], [-2.875, 1.556, 19.324], [-7.672, 1.549, 19.333], [-2.881, 4.884, 19.321], [-7.693, -1.774, 19.336], [-5.261, 1.55, 19.319], [-0.474, 4.885, 19.332], [-5.293, -1.774, 19.328], [-0.48, 1.554, 19.312], [-4.083, -0.122, 20.626], [-8.891, -0.108, 20.637], [-4.089, 3.231, 20.631], [-8.89, 3.218, 20.633], [-6.473, -0.105, 20.64], [-1.671, 3.224, 20.624], [-6.478, 3.21, 20.636], [-1.672, -0.118, 20.626], [-5.275, 1.548, 21.943], [-0.474, 4.879, 21.922], [-5.286, -1.771, 21.946], [-0.475, 1.559, 21.929], [-7.686, 1.544, 21.936], [-2.878, 4.88, 21.927], [-7.677, -1.764, 21.91], [-2.884, 1.559, 21.889]]}}], "notes_on_the_results": {"notes": ["in all of its cells the two crystals have mixed, so the interface isn't abrupt: the barrier there is that of the mixed layer found, and not of the contact's own crystal and face, and the interface energy includes the heat of that reaction, as far as this thin cell and short search let it go", "the search could add or remove atoms at the chemical potentials given, as if from a reservoir, and the interface energy includes what that gained; had the two crystals been their only source, with pure elements left over, the same cells would give 0.18 J/m², or less if those elements reacted in turn", "the learned potential has no spin; in r²SCAN the moments were started parallel, and some may have turned over; no other start was tried, though another order may lie lower, and the real crystal may be antiferromagnetic or nonmagnetic"]}, "run_times": ["structure search with the learned potential PET-MAD, 6 runs (123 to 253 atoms): 963 to 1,920 s each on 16 vCPUs (AMD EPYC).", "r²SCAN relaxation in our DFT code (253 atoms): 587 s on 60 vCPUs (AMD EPYC).", "r²SCAN single point in our DFT code (253 atoms): 2,412 s on 60 vCPUs (AMD EPYC).", "r²SCAN relaxation in our DFT code, 2 runs (123 to 167 atoms): 176 to 316 s each on 16 vCPUs (AMD EPYC).", "r²SCAN single point in our DFT code (123 atoms): 322 s on 16 vCPUs (AMD EPYC).", "r²SCAN single point in our DFT code (167 atoms): 427 s on 60 vCPUs (AMD EPYC).", "r²SCAN relaxation of the bulk contact, strained and unstrained, in our DFT code, 3 runs (4 atoms): 32 to 154 s each on 4 vCPUs (AMD EPYC, Intel Xeon)."]}